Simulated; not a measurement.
{"formula": "KCe3S6", "space_group": "P2_1/m", "property": "electric field gradients and quadrupole couplings", "method": {"name": "r²SCAN+rVV10", "program": "dft", "known_error": "In our tests on 74 crystals, none a known magnet or with a U, 83 quadrupole couplings lay typically 10% from the measured ones, but small ones can be far off, and in four salts with nearly degenerate d orbitals Fe's Mössbauer splittings were mostly 1.6 to 3 times too large."}, "notes": ["The gradients are for atoms at rest. Vzz is the tensor's principal value of largest size. A coupling is the size of eQVzz/h, for the isotope's tabulated quadrupole moment Q (Stone, IAEA, INDC(NDS)-0833, 2021). A site's number counts its element's sites in the structure's order.", "Spin–orbit coupling is left out, which can move the gradients at and beside Ce. In our tests it moved some heavy elements' by next to nothing, and Bi's in Bi₂Se₃ by over half.", "The gradients are those of the magnetic state, whose order, uneven filling of the orbitals or slight distortion can give a site a gradient or an asymmetry that the structure's symmetry forbids. Where it makes a site's atoms differ, the largest is given. An NQR line leaves out the hyperfine field of that order, which would split it.", "The remaining notes are on the crystal's structure and ground state.", "r²SCAN leaves the 4f electron of trivalent Ce at the Fermi level, which can make an insulator a metal. A partly filled 4f shell has several states in r²SCAN, and a calculation can end in one that is up to 0.1 eV per atom above the lowest.", "r²SCAN+rVV10 can give a metal moments that are too large, or that the real one lacks, and can choose the wrong order."], "values": {"sites": {"K": {"Vzz_1e21_V_per_m2": -0.17, "asymmetry": 0.17, "Vzz_axis": "at 45° to its shortest bond (to S)", "isotope": "39K", "quadrupole_coupling_size_MHz": 0.244, "highest_NQR_line_MHz": 0.123}, "Ce1": {"Vzz_1e21_V_per_m2": null}, "Ce2": {"Vzz_1e21_V_per_m2": null}, "Ce3": {"Vzz_1e21_V_per_m2": null}, "S1": {"Vzz_1e21_V_per_m2": 0.91, "asymmetry": 0.24, "isotope": "33S", "quadrupole_coupling_size_MHz": 1.53, "highest_NQR_line_MHz": 0.771}, "S2": {"Vzz_1e21_V_per_m2": 0.65, "asymmetry": 0.59, "isotope": "33S", "quadrupole_coupling_size_MHz": 1.09, "highest_NQR_line_MHz": 0.575}, "S3": {"Vzz_1e21_V_per_m2": -0.34, "asymmetry": 0.8, "isotope": "33S", "quadrupole_coupling_size_MHz": 0.573, "highest_NQR_line_MHz": 0.315}, "S4": {"Vzz_1e21_V_per_m2": 0.55, "asymmetry": 0.16, "isotope": "33S", "quadrupole_coupling_size_MHz": 0.915, "highest_NQR_line_MHz": 0.46}, "S5": {"Vzz_1e21_V_per_m2": 1.22, "asymmetry": 0.71, "isotope": "33S", "quadrupole_coupling_size_MHz": 2.05, "highest_NQR_line_MHz": 1.11}, "S6": {"Vzz_1e21_V_per_m2": -1.22, "asymmetry": 0.35, "isotope": "33S", "quadrupole_coupling_size_MHz": 2.04, "highest_NQR_line_MHz": 1.04}}}, "structure": {"cell": {"a": 11.352, "b": 4.205, "c": 11.412, "beta": 107.18}, "sites": [["K", "2e", 0.0835, 0.25, 0.1919], ["Ce", "2e", 0.1611, 0.25, 0.5842], ["Ce", "2e", 0.4838, 0.25, 0.3263], ["Ce", "2e", 0.6895, 0.25, 0.0165], ["S", "2e", 0.1482, 0.25, 0.928], ["S", "2e", 0.3832, 0.25, 0.5257], ["S", "2e", 0.4604, 0.25, 0.0803], ["S", "2e", 0.6827, 0.25, 0.7696], ["S", "2e", 0.7242, 0.25, 0.2735], ["S", "2e", 0.9192, 0.25, 0.5829]], "relaxed_in": "r²SCAN+rVV10", "starting_structure": "a calculated one from the Alexandria database"}, "ground_state": {"method": "r²SCAN+rVV10", "program": "dft", "energy_above_hull_meV_per_atom": 41, "magnetic_order": "ferrimagnetic", "kind_of_order_is_decided_in_this_method": false}, "notes_on_the_results": {"notes": ["In 10²¹ V/m², Vzz comes out as +11.1 (asymmetry 0.06) at Ce1, +3.75 (asymmetry 0.78) at Ce2 and +7.19 (asymmetry 0.74) at Ce3. That isn't given as a value, since the f shell may be partly filled, and this calculation can't be relied on for which of its orbitals are filled.", "At S1, S2, S3, S4, S5 and S6, a coarser mesh of k-points may change the gradient by up to a quarter, or by 0.04 × 10²¹ V/m² where it is small."]}, "run_times": {"this_property": ["r²SCAN+rVV10 single point with electric field gradients, 2 runs (20 atoms, spin-polarised): 3.3 min (180 k-points) and 11 min (384 k-points) on 16 vCPUs."]}}